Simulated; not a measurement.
{"formula": "RhAu5", "space_group": "Amm2", "property": "Mössbauer parameters", "of": {"nucleus": "197Au"}, "method": {"name": "r²SCAN", "program": "dft", "known_error": "Those of linear gold(I) were 11 to 38% too small, and those of square-planar gold(III) up to 1.9 mm/s off, most of all where the measured one is near zero. These runs use the DFT code's usual PAW data, as the ground state did."}, "notes": ["The hyperfine field rests on the calculated magnetic order, leaves out its orbital and dipolar parts, which can be as large, and isn't given as a value. It has hardly been tested at this nucleus, and may be several times off.", "Spin–orbit coupling is left out, which can move the gradients at and beside Au. In our tests it moved some heavy elements' by next to nothing, and Bi's in Bi₂Se₃ by over half.", "The gradients are those of the magnetic state, whose order, uneven filling of the orbitals or slight distortion can give a site a gradient or an asymmetry that the structure's symmetry forbids.", "The remaining notes are on the crystal's structure and ground state.", "The magnetic orders were compared without spin–orbit coupling, which is strong on Rh, and can change which is lowest.", "r²SCAN can give a metal moments that are too large, or that the real one lacks, and can choose the wrong order."], "caution": "Some of these results are doubtful; see the notes after them.", "values": {"sites": {"Au1": {"isomer_shift_mm_per_s": null, "quadrupole_splitting_mm_per_s": 0.25, "Vzz_1e21_V_per_m2": 2.2, "asymmetry": 0.75, "Vzz_axis": "along a", "contact_hyperfine_field_T": null}, "Au2": {"isomer_shift_mm_per_s": null, "quadrupole_splitting_mm_per_s": 0.3, "Vzz_1e21_V_per_m2": 2.76, "asymmetry": 0.26, "Vzz_axis": "along a", "contact_hyperfine_field_T": null}, "Au3": {"isomer_shift_mm_per_s": null, "quadrupole_splitting_mm_per_s": -0.15, "Vzz_1e21_V_per_m2": -1.31, "asymmetry": 0.67, "Vzz_axis": "along b (towards a neighbouring Au)", "contact_hyperfine_field_T": null}, "Au4": {"isomer_shift_mm_per_s": null, "quadrupole_splitting_mm_per_s": 0.2, "Vzz_1e21_V_per_m2": 1.79, "asymmetry": 0.69, "Vzz_axis": "along c", "contact_hyperfine_field_T": null}, "Au5": {"isomer_shift_mm_per_s": null, "quadrupole_splitting_mm_per_s": -0.18, "Vzz_1e21_V_per_m2": -1.54, "asymmetry": 0.7, "Vzz_axis": "along c", "contact_hyperfine_field_T": null}}}, "structure": {"cell": {"a": 4.813, "b": 2.825, "c": 14.961}, "sites": [["Rh", "2a", 0, 0, 0], ["Au", "2a", 0, 0, 0.3355], ["Au", "2a", 0, 0, 0.6619], ["Au", "2b", 0.5, 0, 0.2228], ["Au", "2b", 0.5, 0, 0.553], ["Au", "2b", 0.5, 0, 0.8902]], "relaxed_in": "r²SCAN", "starting_structure": "a calculated one from the Alexandria database"}, "ground_state": {"method": "r²SCAN", "program": "dft", "energy_above_hull_meV_per_atom": 95, "magnetic_order": "antiferromagnetic", "kind_of_order_is_decided_in_this_method": false}, "notes_on_the_results": {"notes": ["The parameters are for atoms at rest. Velocities are for the γ ray of 77.3 keV. The splitting has the sign of eQVzz, for the ground level's tabulated quadrupole moment Q of +547 mb (Stone, IAEA, INDC(NDS)-0833, 2021). A site's number counts its element's sites in the structure's order.", "At Au1 the isomer shift comes out as −0.21 mm/s.", "At Au1, a coarser mesh of k-points changes the quadrupole splitting by 0.03 mm/s.", "At Au1 the calculation gives a contact hyperfine field of size 20.5 T.", "At Au2 the isomer shift comes out as −0.21 mm/s.", "At Au2, a coarser mesh of k-points changes the quadrupole splitting by 0.04 mm/s.", "At Au2 the calculation gives a contact hyperfine field of size 25.6 T.", "At Au3 the isomer shift comes out as −0.86 mm/s.", "At Au3, a coarser mesh of k-points changes the quadrupole splitting by 0.02 mm/s.", "At Au3 the calculation gives a contact hyperfine field of zero.", "At Au4 the isomer shift comes out as −0.14 mm/s.", "At Au4, a coarser mesh of k-points changes the quadrupole splitting by 0.04 mm/s.", "At Au4 the calculation gives a contact hyperfine field of zero.", "At Au5 the isomer shift comes out as −0.79 mm/s.", "At Au5, a coarser mesh of k-points changes the quadrupole splitting by 0.04 mm/s.", "At Au5 the calculation gives a contact hyperfine field of zero.", "By Löwdin's projections in the DFT code, Au1's d orbitals hold 9.74 electrons, and dxy + dx²−y² − (dxz + dyz)/2 − dz² is −0.03, with z along the axis of Vzz; Au2's d orbitals hold 9.74 electrons, and dxy + dx²−y² − (dxz + dyz)/2 − dz² is −0.03, with z along the axis of Vzz; Au4's d orbitals hold 9.73 electrons, and dxy + dx²−y² − (dxz + dyz)/2 − dz² is −0.03, with z along the axis of Vzz. These counts move charge from anions to cations, so they compare only between sites with like neighbours, and to about 0.03 electron. A positive imbalance makes Vzz more positive, but uneven p orbitals, which aren't counted, often outweigh it.", "The isomer shift is against a source in Pt, from the density at the nucleus by a straight line that is fitted to the measured shifts of 12 sites. It misses those by nearly a fifth of their range, so the shift isn't given as a value.", "The remaining notes are on the crystal's structure and ground state.", "The magnetic order is undecided, since the lowest states are too close to rank with confidence."]}, "run_times": {"this_property": ["r²SCAN single point with electric field gradients, 3 runs (12 atoms, 1,000 k-points, spin-polarised): 3.2 to 4.4 min each on 16 vCPUs (Intel Xeon), summing to 12 min.", "r²SCAN search for the lowest filling of the orbitals with electric field gradients (12 atoms, 1,000 k-points, spin-polarised): 3.5 min on 16 vCPUs (Intel Xeon).", "r²SCAN single point with electric field gradients on a coarser k-mesh as a check (12 atoms, 540 k-points, spin-polarised): 2.1 min on 16 vCPUs (Intel Xeon).", "r²SCAN single point (12 atoms, 480 k-points, spin-polarised): 94 s on 16 vCPUs (Intel Xeon).", "Together these used 5.1 vCPU-hours."]}}